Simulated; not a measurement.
{"formula": "Ru2TiSi", "space_group": "Fm-3m", "property": "relaxed structure and ground state", "method": {"name": "BEEF-vdW", "program": "VASP 6.6.1", "in_general": "The crystal is relaxed with density functional theory in VASP, a plane-wave PAW code, using BEEF-vdW, a nonlocal van der Waals functional that was trained on molecules, solids and surfaces, with spin. DFT starts from a learned potential's guess (PET-MAD or PET-OMat) where that lies near the starting structure, and from the starting structure too where the guess goes far. A few collinear magnetic orders are tried wherever a moment survives, and the relaxation keeps the starting symmetry unless such an order lowers it. All this is at 0 K, for perfectly ordered crystals, without zero-point energy, spin–orbit coupling or a Hubbard U. VASP gives the energies, forces and stresses, and our own optimiser moves the atoms and the cell, with the stress corrected for the finite cutoff."}, "values": {"volume_Å3_per_atom": 13.53, "density_g_per_cm3": 8.53, "formation_energy_eV_per_atom": -0.882, "band_gap_eV": 0.0, "magnetic_order": "none"}, "structure": {"cell": {"a": 6.004}, "sites": [["Ru", "8c", 0.25, 0.25, 0.25], ["Ti", "4a", 0, 0, 0], ["Si", "4b", 0.5, 0.5, 0.5]], "relaxed_in": "BEEF-vdW", "starting_structure": "a calculated one from the Materials Cloud three-dimensional crystals database, as copied in the data set Massive Atomic Diversity", "before_relaxation": {"space_group": "Fm-3m", "cell": {"a": 5.933}, "sites": [["Ru", "8c", 0.25, 0.25, 0.25], ["Ti", "4a", 0, 0, 0], ["Si", "4b", 0.5, 0.5, 0.5]]}}, "notes_on_the_results": {"notes": ["Relaxed Ru₂TiSi: space group Fm-3m, 4 atoms in the primitive cell, 13.53 Å³ per atom, 8.53 g/cm³", "Neighbours: Ru has 4 Si at 2.60 Å, 4 Ti at 2.60 Å and 6 Ru at 3.00 Å. Ti has 8 Ru at 2.60 Å and 6 Si at 3.00 Å. Si has 8 Ru at 2.60 Å and 6 Ti at 3.00 Å.", "Formation energy: −0.882 eV per atom, from hcp Ru (space group P6_3/mmc), hcp Ti (space group P6_3/mmc) and Si (space group Fd-3m).", "Magnetism: no moments. No lower state came from starting with parallel spins.", "Band gap (BEEF-vdW): none, as the valence and conduction bands overlap, by at least 0.05 eV. The density of states at the Fermi level, averaged over about 0.1 eV, is under 0.02 per eV per atom."]}, "run_times": {"this_calculation": ["The learned potential PET-MAD, first guess at the structure, which DFT may not use (4 atoms): 12 s on 4 vCPUs (Intel Xeon).", "VASP, BEEF-vdW single point, 3 runs (4 atoms, light settings): from 19 s (432 k-points) to 28 s (432 k-points, spin-polarised) on 16 vCPUs, summing to 70 s.", "The learned potential PET-OMat, finite-difference Hessian to precondition DFT's relaxation, 3 runs (4 atoms): 10 to 12 s each on 4 vCPUs (AMD EPYC), summing to 34 s.", "VASP, BEEF-vdW relaxation, 3 runs (4 atoms, 3 steps): from 44 s (6×6×6 k-mesh) to 1.8 min (2,000 k-points) on 16 vCPUs, summing to 3.4 min.", "VASP, BEEF-vdW single point with band energies (4 atoms, 9×9×9 k-mesh, bands at 328 k-points): 82 s on 16 vCPUs (AMD EPYC).", "Together these used 98 vCPU-minutes."]}}